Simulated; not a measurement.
{"material": "amorphous SiO₂/largely crystalline HfO₂ with an oxide layer of 50% Ge and 50% Nb", "family": "dipole layers between amorphous silica and largely crystalline hafnia", "design": {"dopant": "Nb", "codopant": "Ge", "share": 50}, "added_cations_1e14_per_cm2": {"Ge": 3.63, "Nb": 3.63}, "method": "Learned potentials made this structure. NEP89 quenched the two films, and PET-MAD relaxed them, and then, with every mass set to 25 u, melted the middle of the stack at 5000 K, held it at 3200 K for 4.5 ps, cooled it to 1400 K in 9 ps and then to 100 K, and relaxed it. r²SCAN at 500 eV (PAW, Γ point, dipole correction) then relaxed it for up to 12 steps, towards 0.12 eV/Å. Atoms tagged 0 stayed where the potentials put them, and those tagged 2 moved as one body. The undoped stacks' and crystalline oxides' values were calculated beforehand in the DFT code, with the same PAW files. A threshold shift is the vacuum step of a blank, which is the same stack with a layer of HfO₂, less this stack's.", "check_against_measurements": "This method missed its check: for six elements, differences between mean shifts were 0.32 V off, where 0.25 was allowed and predicting no change gives 0.44. That supports a large change's direction, and not its size. The other quantities are unchecked. No measured shift was compared for Ge. No measured shift was compared for Nb.", "limits": "There is no silicon channel, gate metal or fixed charge, and the layer was put at the interface by hand. The potentials have no explicit long-range electrostatics. PET-MAD's energies favour large dipoles more than r²SCAN's do, so it probably exaggerates differences between layers. The slab's free faces can set its gap. The melt's height is fixed by an assumed volume for each oxide, which the added thickness mostly repeats.", "note": "This is one small glass. Its step scatters from glass to glass by 0.6 to 1.2 V, depending on the layer, so only the mean of many is a prediction. A state's shares are as the DFT code divides it among the atoms, and another division would give other shares.", "zero_of_the_shifts": "The blank only adds HfO₂ to HfO₂, which should shift nothing, yet its vacuum step lies 0.26 ± 0.05 V from that of the stack with no layer, for an unknown cause. So the zero of these shifts is unsure by about that much, and those from the blank were mostly more negative than the measured ones. This layer's mean shift is negative from the blank and positive from the stack with no layer, so the calculation doesn't show which way it moves a threshold.", "threshold_shift_of_all_cells_V": {"mean": -0.135, "standard_error": 0.064, "cells": 125, "mean_from_the_stack_with_no_layer": 0.124}, "r2SCAN": {"vacuum_step_hafnia_less_silica_eV": -1.91, "slab_gap_eV": 0.897, "highest_filled_state_shares": {"Si": 0.07, "O": 0.93, "Hf": 0.0, "Ge": 0.0, "Nb": 0.0}, "lowest_empty_state_shares": {"Si": 0.0, "O": 0.33, "Hf": 0.08, "Ge": 0.0, "Nb": 0.58}, "threshold_shift_V": -0.111, "largest_force_left_eV_per_angstrom": 0.089, "dopants": {"Ge": {"effective_coordination_number": 3.93, "oxygen_bond_angstrom": 1.755, "share_of_its_oxygens_on_Si": 0.36, "share_of_its_oxygens_on_Hf": 0.36}, "Nb": {"effective_coordination_number": 4.55, "oxygen_bond_angstrom": 1.895, "share_of_its_oxygens_on_Si": 0.33, "share_of_its_oxygens_on_Hf": 0.5}}, "Si_O_Si_bridges": 42, "oxygens_on_one_Si": 12, "O_O_bonds": 0}, "structure_from_the_learned_potentials": {"cell_angstrom": [10.5, 10.5, 29.0], "elements": "Si O O Si O O Si O O O O O O O O O O O Si Si O Si O O O O Si Si O O Si O O Si Si O Si O Si Si O O O O Si Si O O O O O O O Si Si O O O Si Si Si O O Si O O O Si O O O Si O Hf Hf O Hf O O O Hf O O Hf O O O O O O Hf Hf Hf O O O O Hf O Hf Hf O O Hf Hf O O Hf O Hf Hf O Hf O Hf O Hf O O O O O Hf O O Hf O O O Hf O O O O O O O O O O O Hf O Hf O O Ge Ge Nb O O O Nb O Ge O O O O Nb Ge O O O O O O O Nb O", "tags": "11011001011100100110111101100100010001010000011110010010001101101000101011122212211221222112121122221112122112222112111122112212112121122122111211111111111111111111111111", "positions_angstrom": [[2.418, 9.513, 10.513], [3.778, 6.72, 9.559], [6.627, 9.704, 5.171], [9.508, 1.239, 10.434], [10.345, 4.623, 14.271], [6.718, 4.893, 7.365], [4.509, 2.993, 8.078], [5.862, 2.973, 8.977], [7.6, 8.615, 7.463], [10.166, 2.657, 10.262], [5.214, 7.989, 11.714], [7.038, 9.657, 10.078], [5.556, 5.339, 5.028], [1.045, 4.351, 5.689], [3.756, 9.693, 9.599], [8.348, 3.036, 8.028], [1.243, 9.675, 5.302], [7.634, 4.581, 9.987], [2.166, 3.126, 12.107], [0.204, 8.68, 6.078], [2.784, 8.538, 11.739], [6.941, 0.356, 11.15], [2.05, 0.432, 11.193], [1.882, 4.636, 12.569], [4.457, 6.346, 7.147], [7.924, 1.512, 10.625], [4.083, 8.596, 12.693], [7.862, 9.688, 6.248], [9.864, 2.401, 5.991], [2.13, 3.09, 10.511], [4.021, 10.445, 8.188], [7.293, 3.114, 5.58], [2.915, 6.08, 5.055], [0.822, 3.63, 9.597], [3.371, 5.82, 8.21], [4.822, 3.277, 6.499], [7.117, 3.914, 8.609], [9.778, 0.171, 9.252], [1.555, 5.878, 5.944], [5.131, 6.948, 10.431], [3.652, 4.265, 8.628], [3.831, 10.454, 5.067], [1.917, 5.953, 7.525], [3.85, 1.557, 8.277], [6.113, 4.17, 6.026], [0.957, 0.58, 12.407], [6.412, 7.265, 9.481], [2.121, 5.581, 14.933], [5.398, 0.858, 11.139], [1.891, 1.73, 5.92], [5.171, 9.845, 7.206], [5.641, 6.113, 14.998], [8.015, 0.734, 6.737], [0.844, 2.901, 6.425], [1.092, 5.448, 13.703], [9.223, 9.119, 5.57], [2.683, 10.059, 7.352], [0.941, 3.118, 8.038], [10.259, 9.116, 9.156], [7.496, 8.424, 9.098], [2.395, 0.167, 5.865], [3.607, 2.596, 12.729], [0.718, 6.968, 13.221], [8.362, 2.306, 6.557], [1.074, 8.825, 10.018], [4.749, 7.971, 5.149], [0.517, 7.113, 5.687], [4.431, 6.442, 5.533], [9.03, 8.13, 9.548], [0.293, 8.938, 7.686], [0.55, 5.152, 9.791], [5.069, 9.499, 5.607], [7.601, 3.812, 20.152], [6.583, 2.024, 19.694], [9.121, 0.624, 17.717], [3.711, 9.161, 22.153], [4.828, 7.412, 22.441], [6.193, 0.409, 23.914], [5.11, 7.342, 20.309], [3.71, 5.666, 22.153], [4.826, 0.411, 22.439], [10.325, 3.931, 20.33], [7.893, 2.333, 18.112], [7.492, 9.155, 23.542], [3.711, 2.163, 22.151], [10.288, 7.382, 20.289], [8.961, 5.658, 22.153], [6.238, 2.155, 21.955], [8.636, 0.405, 23.964], [5.121, 2.135, 18.339], [6.909, 6.017, 16.56], [2.243, 9.159, 23.546], [1.291, 5.67, 19.888], [3.387, 3.913, 23.965], [2.314, 7.479, 20.185], [5.059, 4.076, 20.149], [8.636, 3.904, 23.963], [4.826, 3.914, 22.439], [8.641, 7.407, 23.97], [7.488, 2.154, 23.54], [3.817, 0.546, 18.392], [8.615, 2.442, 13.901], [2.768, 5.66, 18.465], [2.24, 2.161, 23.541], [3.71, 7.466, 18.684], [0.944, 3.912, 23.915], [8.963, 9.155, 22.152], [0.956, 9.188, 19.861], [3.707, 7.379, 16.637], [10.08, 7.407, 22.445], [10.076, 3.906, 22.44], [0.992, 9.15, 21.962], [7.491, 5.656, 23.542], [10.374, 0.422, 20.303], [6.297, 9.206, 19.872], [3.392, 7.414, 23.972], [1.215, 2.084, 19.802], [4.066, 4.357, 16.554], [5.48, 6.042, 18.094], [2.044, 8.8, 18.147], [6.239, 9.153, 21.958], [6.199, 7.407, 23.915], [3.739, 3.834, 18.544], [2.304, 3.857, 20.09], [6.194, 3.91, 23.913], [2.24, 5.662, 23.545], [0.36, 0.251, 16.801], [0.988, 2.155, 21.957], [7.883, 5.475, 18.346], [9.094, 3.858, 18.754], [6.239, 5.657, 21.957], [7.566, 0.136, 19.23], [0.989, 5.655, 21.959], [8.022, 4.51, 15.863], [10.333, 2.273, 18.315], [3.387, 0.413, 23.964], [8.96, 2.154, 22.149], [1.232, 8.337, 15.615], [0.949, 7.406, 23.92], [0.945, 0.411, 23.915], [5.194, 0.444, 20.321], [6.447, 5.612, 19.865], [4.899, 9.198, 18.443], [10.077, 0.406, 22.44], [7.625, 7.554, 19.719], [3.204, 0.056, 16.548], [7.592, 1.116, 14.43], [1.62, 8.275, 13.933], [9.112, 7.287, 18.524], [8.197, 0.444, 15.895], [9.764, 9.068, 18.433], [4.362, 10.089, 13.245], [4.984, 1.375, 12.934], [5.89, 1.607, 14.591], [8.71, 4.129, 14.329], [7.149, 0.23, 12.83], [8.155, 7.517, 16.858], [10.338, 5.726, 18.358], [7.957, 5.096, 13.03], [6.828, 4.493, 11.678], [1.696, 9.689, 16.621], [5.355, 5.547, 11.273], [6.191, 2.981, 12.332], [1.155, 2.105, 12.898], [1.206, 9.938, 13.523], [2.377, 0.296, 19.827], [3.405, 7.775, 13.94], [9.967, 0.448, 11.802], [3.848, 5.919, 15.609], [2.591, 2.23, 18.235]]}, "structure_after_r2SCAN": {"cell_angstrom": [10.5, 10.5, 29.0], "elements": "Si O O Si O O Si O O O O O O O O O O O Si Si O Si O O O O Si Si O O Si O O Si Si O Si O Si Si O O O O Si Si O O O O O O O Si Si O O O Si Si Si O O Si O O O Si O O O Si O Hf Hf O Hf O O O Hf O O Hf O O O O O O Hf Hf Hf O O O O Hf O Hf Hf O O Hf Hf O O Hf O Hf Hf O Hf O Hf O Hf O O O O O Hf O O Hf O O O Hf O O O O O O O O O O O Hf O Hf O O Ge Ge Nb O O O Nb O Ge O O O O Nb Ge O O O O O O O Nb O", "tags": "11011001011100100110111101100100010001010000011110010010001101101000101011122212211221222112121122221112122112222112111122112212112121122122111211111111111111111111111111", "positions_angstrom": [[2.416, 9.493, 10.506], [3.788, 6.715, 9.559], [6.627, 9.704, 5.171], [9.516, 1.242, 10.416], [10.356, 4.614, 14.311], [6.718, 4.893, 7.365], [4.509, 2.993, 8.078], [5.863, 2.974, 8.977], [7.6, 8.615, 7.463], [10.172, 2.653, 10.248], [5.206, 7.979, 11.716], [7.052, 9.638, 10.098], [5.556, 5.339, 5.028], [1.045, 4.351, 5.689], [3.754, 9.681, 9.593], [8.348, 3.036, 8.028], [1.243, 9.675, 5.302], [7.647, 4.588, 9.978], [2.156, 3.104, 12.098], [0.204, 8.68, 6.078], [2.773, 8.516, 11.736], [6.954, 0.354, 11.15], [2.049, 0.406, 11.195], [1.893, 4.607, 12.598], [4.457, 6.346, 7.147], [7.929, 1.508, 10.613], [4.072, 8.59, 12.686], [7.862, 9.688, 6.248], [9.864, 2.401, 5.991], [2.13, 3.053, 10.509], [4.021, 10.445, 8.188], [7.293, 3.114, 5.58], [2.915, 6.08, 5.055], [0.826, 3.666, 9.598], [3.371, 5.82, 8.21], [4.822, 3.277, 6.499], [7.117, 3.914, 8.609], [9.777, 0.154, 9.25], [1.555, 5.878, 5.944], [5.137, 6.938, 10.433], [3.652, 4.265, 8.628], [3.831, 10.454, 5.067], [1.917, 5.953, 7.525], [3.85, 1.557, 8.277], [6.113, 4.17, 6.026], [0.948, 0.569, 12.394], [6.417, 7.261, 9.482], [2.123, 5.61, 14.932], [5.408, 0.842, 11.133], [1.891, 1.73, 5.92], [5.171, 9.845, 7.206], [5.653, 6.247, 15.004], [8.015, 0.734, 6.737], [0.844, 2.901, 6.425], [1.091, 5.436, 13.705], [9.223, 9.119, 5.57], [2.683, 10.059, 7.352], [0.941, 3.118, 8.038], [10.258, 9.1, 9.156], [7.503, 8.416, 9.099], [2.395, 0.167, 5.865], [3.595, 2.563, 12.73], [0.696, 6.955, 13.23], [8.362, 2.306, 6.557], [1.069, 8.807, 10.02], [4.749, 7.971, 5.149], [0.517, 7.113, 5.687], [4.431, 6.442, 5.533], [9.032, 8.112, 9.548], [0.293, 8.938, 7.686], [0.587, 5.163, 9.834], [5.069, 9.499, 5.607], [7.567, 3.911, 20.134], [6.547, 2.127, 19.677], [9.098, 0.708, 17.724], [3.687, 9.274, 22.146], [4.805, 7.526, 22.435], [6.17, 0.523, 23.907], [5.079, 7.457, 20.31], [3.686, 5.78, 22.146], [4.802, 0.525, 22.432], [10.288, 4.041, 20.312], [7.858, 2.422, 18.1], [7.468, 9.268, 23.535], [3.687, 2.277, 22.144], [10.255, 7.482, 20.284], [8.938, 5.772, 22.146], [6.214, 2.269, 21.948], [8.612, 0.519, 23.957], [5.088, 2.235, 18.324], [6.896, 6.121, 16.555], [2.22, 9.273, 23.539], [1.259, 5.778, 19.879], [3.363, 4.027, 23.958], [2.286, 7.589, 20.184], [5.028, 4.193, 20.135], [8.612, 4.017, 23.956], [4.802, 4.028, 22.432], [8.617, 7.521, 23.963], [7.465, 2.268, 23.533], [3.777, 0.65, 18.361], [8.601, 2.472, 13.976], [2.743, 5.762, 18.479], [2.217, 2.275, 23.534], [3.681, 7.572, 18.672], [0.921, 4.025, 23.908], [8.939, 9.268, 22.146], [0.927, 9.287, 19.851], [3.662, 7.463, 16.628], [10.056, 7.52, 22.438], [10.052, 4.02, 22.433], [0.968, 9.264, 21.955], [7.467, 5.77, 23.535], [10.345, 0.526, 20.294], [6.257, 9.315, 19.868], [3.369, 7.527, 23.965], [1.183, 2.189, 19.787], [4.103, 4.489, 16.576], [5.475, 6.204, 18.1], [2.002, 8.882, 18.132], [6.216, 9.267, 21.951], [6.175, 7.521, 23.909], [3.707, 3.932, 18.54], [2.271, 3.957, 20.086], [6.171, 4.024, 23.907], [2.217, 5.776, 23.538], [0.331, 0.32, 16.805], [0.964, 2.269, 21.95], [7.862, 5.591, 18.357], [9.053, 3.953, 18.734], [6.215, 5.77, 21.95], [7.531, 0.235, 19.233], [0.965, 5.769, 21.953], [8.033, 4.608, 15.891], [10.302, 2.368, 18.307], [3.363, 0.526, 23.957], [8.936, 2.268, 22.143], [1.212, 8.383, 15.612], [0.926, 7.52, 23.914], [0.921, 0.525, 23.908], [5.162, 0.557, 20.313], [6.416, 5.731, 19.86], [4.862, 9.308, 18.436], [10.053, 0.519, 22.433], [7.592, 7.673, 19.712], [3.16, 0.144, 16.528], [7.566, 1.139, 14.444], [1.596, 8.268, 13.925], [9.08, 7.387, 18.514], [8.148, 0.462, 15.919], [9.723, 9.17, 18.442], [4.367, 10.078, 13.236], [4.991, 1.372, 12.918], [5.872, 1.634, 14.592], [8.707, 4.167, 14.358], [7.15, 0.262, 12.838], [8.138, 7.619, 16.845], [10.313, 5.846, 18.343], [7.958, 5.108, 13.05], [6.856, 4.495, 11.672], [1.664, 9.757, 16.595], [5.378, 5.547, 11.286], [6.206, 2.975, 12.311], [1.147, 2.087, 12.9], [1.189, 9.925, 13.512], [2.342, 0.392, 19.796], [3.386, 7.774, 13.938], [9.96, 0.444, 11.79], [3.845, 6.023, 15.583], [2.556, 2.336, 18.223]]}, "run_times": ["melt and quench of 2 cells with the learned potential PET-MAD, 64 runs (170 atoms): 2,487 to 5,472 s each on 4 vCPUs (AMD EPYC, Intel Xeon).", "r²SCAN relaxation, 128 runs (170 atoms): 121 to 1,749 s each on 16 vCPUs (AMD EPYC, Intel Xeon).", "HSE06 single point, 4 runs (170 atoms): 461 to 986 s each on 16 vCPUs (AMD EPYC, Intel Xeon)."]}